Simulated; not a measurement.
{"material": "amorphous Si oxynitride with 77% N", "nominal_atomic_percent": {"N": 45.49, "O": 13.59, "Si": 40.92}, "how_its_cells_were_made": "The learned potential PET-MAD-S 1.6 cooled 6 melts of about 99 atoms (starting temperature 4000 to 4200 K) at 87 to 93 K/ps, with its pressure corrected to DFT's, to 45% of their starting temperature, and then to 300 K in a few ps. VASP, in r²SCAN+rVV10 without spin, then relaxed each glass's atoms and volume at 0 K. Springs kept the hot anions from pairing. So fast a quench leaves more disorder than a real glass has, and the composition may really crystallise or unmix.", "cells": 6, "density": {"method": "The volume that VASP's r²SCAN+rVV10 gave after the learned potential's quench.", "known_error": "It was 4% from the measured density (root mean square) in 45 oxide glasses and dense films.", "g_per_cm3": 2.95}, "thermal_conductivity": {"method": "Calculated by the harmonic theory of Allen and Feldman, in r²SCAN+rVV10 without spin, by our plane-wave PAW DFT code. That relaxed each cell's atoms again at its volume, to 0.003 eV/Å, and found its force constants by perturbation theory, at 500 eV and Γ. They were interpolated to 4×4×4 wavevectors, with the long-ranged forces of the Born charges. A mode's diffusivity sums its couplings to the others by the heat flux, and we gave that sum's delta function a Gaussian's standard deviation of 1.8 to 1.9 meV, which is four spacings of the lower half of the modes. The modes have Bose–Einstein statistics, and the structure is frozen at every temperature. Anharmonicity, the long free paths of sound waves, any electrons' heat and a film's interfaces are left out.", "known_error": "It usually reads low, and it failed its check on films. For about 55 bulk oxide glasses at room temperature, it gave a median 0.8 of the measured value, and 0.65 to 1.1 for eight in ten. About a quarter of those were measured as diffusivities, which we multiplied by our own heat capacities. For 19 oxide and nitride films the median was 0.8 too, but that range was 0.5 to 1.6, and it predicted the changes between one laboratory's films no better than assuming none. In–Zn and In–Ga–Zn oxides read 0.45 to 0.75, and no oxide of Hf or Zr could be checked. Other temperatures are nearly unchecked, and the cold values can be much lower still, as Si₃N₄'s was at 100 K.", "numerical_tests": "In tests on three to fourteen oxide cells each, other k-points, a higher cutoff or HSE06 moved the value at 300 K by under 2%. Twice the atoms moved Al₂O₃'s by 2%, and SiO₂'s by −1 ± 8%. VASP's force constants, with our own sum, agreed within 3% in two cells.", "cautions": ["Some of these results are doubtful; see the notes after them."], "at_300_k_w_per_m_k": 1.35, "its_standard_error_over_the_cells": 0.02, "by_cell_at_300_k_w_per_m_k": {"1": 1.34, "2": 1.4, "3": 1.36, "4": 1.26, "5": 1.4, "6": 1.37}, "thermal_diffusivity_at_300_k_mm2_per_s": 0.664, "by_temperature_w_per_m_k": {"100 K": 0.484, "150 K": 0.792, "200 K": 1.03, "250 K": 1.22, "300 K": 1.35, "400 K": 1.54, "500 K": 1.66, "600 K": 1.73}, "notes_on_the_results": {"cautions": ["In every cell, halving or doubling the Gaussian changes the value at 100 K by 16 to 19%."]}}, "minimum_thermal_conductivity": {"method": "Cahill and Pohl's formula, for comparison, with the speeds of sound from Voigt's averages of VASP's r²SCAN+rVV10 elastic constants. For those a learned potential proposed how the ions follow a strain.", "known_error": "For about 75 oxides and nitrides, the value at 300 K was a median 1.0 times the measured one, and 0.7 to 1.6 for eight in ten. Such cells' Young's moduli average about a fifth under the measured ones, so the speeds are probably a tenth low.", "longitudinal_and_transverse_speeds_km_per_s": [9.39, 5.42], "at_300_k_w_per_m_k": 1.5, "at_high_temperature_w_per_m_k": 2.2}, "thermodynamics": {"method": "Our harmonic sums over the same r²SCAN+rVV10 modes of our DFT code, at constant volume.", "known_error": "They weren't checked against measurements. They leave out anharmonicity, expansion, the glass transition and the configurational entropy.", "heat_capacity_j_per_g_k": {"100 K": 0.169, "150 K": 0.32, "200 K": 0.46, "250 K": 0.585, "300 K": 0.69, "400 K": 0.85, "500 K": 0.957, "600 K": 1.03}, "vibrational_entropy_at_300_k_j_per_k_and_mole_of_atoms": 10.4, "zero_point_energy_mev_per_atom": 111.0}, "vibrations": {"method": "Our sums over the same harmonic r²SCAN+rVV10 modes and Allen–Feldman diffusivities of our DFT code, with the cells pooled. A participation ratio is 1 where all atoms share a mode's energy equally.", "known_error": "They weren't checked against measurements. In four cells of various glasses, VASP's wavenumbers agreed within about 5 cm⁻¹ (root mean square). So small a cell describes the lowest band poorly, and overstates a localised mode's participation ratio.", "columns": ["per cent of the modes", "their mean diffusivity in mm²/s", "per cent of the conductivity at 300 K", "their mean participation ratio at Γ", "per cent of the infrared intensity at Γ, by the Born charges of every cell"], "by_wavenumber_per_cm": {"0 to 100": [0.9, 2.846, 7.2, 0.23, 0.0], "100 to 200": [7.6, 0.959, 18.8, 0.43, 0.5], "200 to 300": [11.4, 0.808, 22.2, 0.5, 1.1], "300 to 400": [13.4, 0.734, 21.3, 0.51, 2.6], "400 to 500": [12.2, 0.582, 13.4, 0.48, 6.6], "500 to 600": [8.0, 0.511, 6.4, 0.45, 5.1], "600 to 700": [8.6, 0.403, 4.5, 0.39, 6.4], "700 to 800": [8.9, 0.25, 2.3, 0.3, 14.9], "800 to 900": [8.9, 0.235, 1.7, 0.26, 24.5], "900 to 1000": [7.7, 0.253, 1.2, 0.22, 20.6], "1000 to 1100": [6.4, 0.251, 0.7, 0.19, 10.1], "1100 to 1200": [4.4, 0.226, 0.3, 0.11, 5.7], "1200 to 1300": [1.4, 0.117, 0.0, 0.05, 1.6], "1300 to 1400": [0.1, 0.014, 0.0, 0.02, 0.2]}}, "dielectric_response": {"method": "Perturbation theory in r²SCAN+rVV10 by our DFT code, on a shifted 2×2×2 mesh, with the ions' part from the harmonic modes at Γ. One soft mode can dominate that part in a cell, so these are medians over every cell.", "known_error": "These weren't themselves checked against measurements. In 356 oxide cells both constants were a median 2% above those of a method in VASP, whose static constant erred by about 25% against measured oxides. That one was 1.6 to 1.8 times too high for five of nine films with much La or Zr, and only 0.4 to 0.6 of the four highest measured constants, those of Nb₂O₅, SrTa₂O₆, LaLuO₃ and a bismuth borate.", "electronic_dielectric_constant": 3.71, "static_dielectric_constant": 7.61, "mean_born_charges_e": {"N": -2.35, "O": -2.01, "Si": 3.28}}, "run_times": ["r²SCAN+rVV10 relaxation, perturbation theory with a field and Allen–Feldman sums in our DFT code, 6 runs (98 to 100 atoms): 307 to 384 s each on 16 vCPUs (AMD EPYC)."]}